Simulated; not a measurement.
{"material": "amorphous Hf₅₉Al₂₉Y₁₂ oxide", "family": "amorphous high-κ oxides", "design": {"base": "Hf", "second": "Y", "second_percent": 12, "third": "Al", "third_percent": 29, "fourth": null, "fourth_percent": 0, "nitrogen": 0}, "nominal_atomic_percent": {"Al": 10.38, "Hf": 21.11, "O": 64.22, "Y": 4.29}, "method": "One cell of this glass, which learned potentials quenched from the melt and DFT then relaxed. One cell's values scatter about the glass's. Springs kept the hot anions from pairing. So fast a quench leaves more disorder than a real glass has, and the composition may really crystallise or unmix. VASP then calculated the cells in r²SCAN+rVV10 at one k-point, without spin. A cell counts as relaxed if no force is over 0.15 eV/Å. A learned potential proposes how the ions follow a strain or a field, and directions in which it slides are pinned. That can leave one cell's modulus a fifth too high. The moduli are Voigt's averages, an upper bound. Neighbours are counted within 1.32 times the cation's usual distance to its three nearest anions, and their means are over the cations. The mean bond length averages each kind of bond's median. The formation energy is from the elements' crystals and molecules, whose runs had their own cutoff and k-meshes, with no correction. The electrons' responses are plain r²SCAN's. The spectrum is of independent electrons on a finer mesh, with the empty bands raised by HSE06's shift. Tauc's line is fitted where α is 30,000 to 200,000 per cm, and no gap is given where it ends well below the cells' lowest transitions. The index is at 633 nm, from ε∞ in a finite field, with that spectrum's dispersion.", "check_against_measurements": {"summary": "Against measurements on dense films and bulk glasses of oxides and oxynitrides, this method's mean error, and its root-mean-square error in a change, were: density 1% low and 5% (45 cases); Young's modulus 18% low and 21% (29 cases); index 1% high and 3% (34 cases); dielectric constant κ 3% low and 37% (76 cases); Tauc gap 13% low and 23% (31 cases, and 1 with no value). Over amorphous materials of all sorts, they were 1% high and 2% for 50 bond lengths, and 1% high and 13% for 53 coordination numbers. No formation energy or thermal conductivity was compared.", "properties": {"density": {"bar": "met", "least_change_taken_as_resolved": "12%"}, "Young's modulus": {"bar": "missed, with an error in a change of 21% (23% among films), against a bar of 11% and 64% for predicting no change", "least_change_taken_as_resolved": "26%"}, "refractive index": {"bar": "missed, with an error in a change of 4.1% among films, against a bar of 3.5% and 19% for predicting no change", "least_change_taken_as_resolved": "7%"}, "dielectric constant κ": {"bar": "missed, with an error in a change of 37% (45% among films), against a bar of 15% and 90% for predicting no change", "least_change_taken_as_resolved": "57%"}, "Tauc gap": {"bar": "missed, with an error in a change of 23%, against a bar of 9% and 39% for predicting no change", "least_change_taken_as_resolved": "26%"}, "mean bond length": {"bar": "missed, with an error in a change of 2.7% among films, against a bar of 2% and 22% for predicting no change", "least_change_taken_as_resolved": "4%"}, "mean coordination number": {"bar": "missed, with an error in a change of 13% (15% among films), against a bar of 10% and 69% for predicting no change", "least_change_taken_as_resolved": "17%"}}}, "atoms_in_the_cell": {"Al": 11, "Hf": 21, "O": 66, "Y": 5}, "density_g_per_cm3": 7.423, "youngs_modulus_gpa": 159.28, "mean_coordination": 5.892, "mean_bond_length_angstrom": 2.07, "formation_energy_ev_per_atom": -3.617, "static_dielectric_constant": 15.77, "refractive_index": 1.984, "tauc_gap_ev": 5.765, "bulk_modulus_gpa": 137.81, "shear_modulus_gpa": 60.917, "electronic_dielectric_constant": 3.836, "hse06_gap_between_levels_at_gamma_ev": 5.639, "failures": [], "structure_from_the_learned_potential": {"cubic_cell_side_angstrom": 10.758, "positions_angstrom": {"Al": [[8.966, 4.078, 5.618], [5.163, 10.716, 3.664], [1.869, 6.203, 0.165], [7.382, 8.395, 9.217], [6.076, 9.57, 6.366], [1.272, 4.825, 4.99], [2.379, 5.625, 8.055], [6.669, 4.292, 4.034], [5.456, 8.019, 0.552], [0.021, 7.927, 8.906], [8.681, 0.799, 6.438]], "Hf": [[3.634, 5.367, 2.426], [3.062, 0.369, 7.321], [0.14, 0.214, 1.469], [8.379, 1.33, 3.398], [9.64, 7.797, 0.739], [8.09, 2.393, 9.171], [10.646, 0.13, 8.79], [0.588, 0.035, 5.081], [7.012, 10.454, 0.756], [10.213, 7.686, 3.854], [6.632, 5.352, 0.022], [2.701, 8.638, 2.591], [4.591, 3.139, 8.9], [8.259, 7.277, 6.402], [5.936, 2.116, 6.029], [3.278, 0.174, 0.348], [0.868, 2.869, 7.12], [9.214, 4.558, 1.934], [5.906, 2.509, 1.569], [1.374, 7.964, 6.276], [1.392, 3.01, 10.614]], "O": [[8.849, 0.233, 1.778], [2.373, 4.337, 3.734], [3.015, 10.266, 9.213], [8.994, 7.438, 8.664], [7.172, 4.218, 1.726], [8.265, 7.581, 4.337], [5.486, 3.687, 10.62], [1.874, 1.638, 5.639], [2.784, 6.658, 9.531], [8.816, 5.399, 6.788], [3.805, 7.278, 3.643], [9.85, 3.068, 8.169], [4.186, 2.021, 7.184], [10.069, 8.315, 5.9], [6.411, 2.425, 8.138], [3.123, 7.123, 6.978], [2.197, 9.866, 6.023], [4.603, 9.789, 7.241], [4.152, 4.863, 8.087], [0.707, 6.602, 7.807], [1.395, 4.16, 8.835], [0.832, 6.48, 4.878], [6.712, 2.601, 3.637], [4.612, 1.299, 4.682], [8.169, 8.918, 10.744], [10.525, 9.302, 10.151], [3.233, 2.175, 9.957], [5.983, 9.459, 9.93], [9.224, 0.125, 4.77], [6.512, 0.534, 2.635], [6.137, 7.091, 9.75], [1.962, 1.602, 1.297], [1.21, 8.882, 4.068], [8.227, 2.454, 5.826], [0.728, 0.841, 3.317], [3.875, 8.787, 0.574], [5.329, 5.354, 3.709], [6.949, 0.345, 6.2], [10.462, 0.877, 6.735], [6.042, 4.061, 5.738], [10.704, 1.297, 10.48], [3.659, 10.493, 2.769], [10.168, 6.289, 2.403], [1.493, 1.359, 8.326], [0.717, 9.19, 7.891], [6.331, 8.79, 1.86], [7.469, 1.704, 0.156], [8.68, 0.551, 8.347], [10.152, 8.937, 2.253], [7.852, 4.397, 9.466], [10.691, 3.749, 5.431], [1.685, 9.777, 1.177], [6.258, 6.966, 5.908], [2.162, 4.544, 6.483], [5.169, 6.338, 1.245], [8.347, 4.791, 4.105], [4.261, 3.278, 2.312], [7.22, 8.749, 7.459], [9.53, 2.745, 2.714], [10.357, 4.054, 0.311], [2.225, 6.857, 1.736], [5.682, 9.383, 4.653], [2.373, 4.58, 0.72], [5.129, 0.825, 0.626], [8.361, 6.202, 0.659], [0.25, 6.756, 10.361]], "Y": [[4.547, 5.673, 5.949], [2.751, 2.047, 3.484], [6.144, 7.498, 3.637], [9.846, 5.176, 8.958], [4.07, 8.366, 8.885]]}}, "structure_relaxed_by_dft": {"cubic_cell_side_angstrom": 10.745, "positions_angstrom": {"Al": [[8.954, 4.077, 5.61], [5.149, 10.706, 3.664], [1.864, 6.183, 0.16], [7.373, 8.403, 9.202], [6.064, 9.563, 6.352], [1.266, 4.823, 4.978], [2.382, 5.62, 8.04], [6.666, 4.291, 4.006], [5.449, 8.013, 0.549], [0.032, 7.912, 8.888], [8.676, 0.79, 6.437]], "Hf": [[3.621, 5.355, 2.416], [3.058, 0.378, 7.314], [0.121, 0.21, 1.477], [8.362, 1.321, 3.416], [9.634, 7.785, 0.726], [8.097, 2.384, 9.172], [10.637, 0.124, 8.774], [0.593, 0.031, 5.08], [7.004, 10.444, 0.767], [10.197, 7.687, 3.842], [6.618, 5.347, 0.017], [2.7, 8.628, 2.576], [4.59, 3.124, 8.896], [8.254, 7.273, 6.398], [5.937, 2.119, 6.033], [3.271, 0.18, 0.351], [0.876, 2.873, 7.109], [9.195, 4.557, 1.93], [5.903, 2.505, 1.572], [1.384, 7.951, 6.257], [1.374, 2.986, 10.583]], "O": [[8.828, 0.219, 1.798], [2.366, 4.331, 3.726], [2.997, 10.248, 9.206], [8.985, 7.442, 8.646], [7.149, 4.238, 1.743], [8.25, 7.576, 4.335], [5.474, 3.684, 10.614], [1.878, 1.627, 5.649], [2.788, 6.643, 9.52], [8.821, 5.395, 6.78], [3.793, 7.269, 3.642], [9.847, 3.058, 8.171], [4.179, 2.034, 7.176], [10.064, 8.299, 5.894], [6.412, 2.407, 8.138], [3.125, 7.112, 6.971], [2.199, 9.847, 6.029], [4.604, 9.803, 7.241], [4.15, 4.847, 8.083], [0.714, 6.593, 7.789], [1.401, 4.162, 8.819], [0.831, 6.476, 4.855], [6.711, 2.598, 3.627], [4.606, 1.299, 4.687], [8.161, 8.915, 10.731], [10.518, 9.272, 10.14], [3.233, 2.15, 9.947], [5.97, 9.453, 9.924], [9.224, 0.112, 4.777], [6.499, 0.531, 2.641], [6.14, 7.088, 9.735], [1.936, 1.605, 1.288], [1.21, 8.877, 4.068], [8.23, 2.448, 5.825], [0.723, 0.839, 3.318], [3.868, 8.782, 0.586], [5.312, 5.339, 3.699], [6.947, 0.347, 6.162], [10.456, 0.88, 6.74], [6.054, 4.059, 5.719], [10.66, 1.284, 10.464], [3.651, 10.493, 2.757], [10.145, 6.288, 2.393], [1.488, 1.369, 8.332], [0.716, 9.179, 7.873], [6.324, 8.777, 1.863], [7.465, 1.719, 0.179], [8.658, 0.536, 8.331], [10.146, 8.933, 2.241], [7.826, 4.38, 9.444], [10.679, 3.742, 5.423], [1.677, 9.77, 1.178], [6.251, 6.958, 5.911], [2.166, 4.548, 6.465], [5.161, 6.334, 1.241], [8.346, 4.786, 4.093], [4.249, 3.272, 2.296], [7.216, 8.756, 7.445], [9.506, 2.733, 2.707], [10.331, 4.032, 0.305], [2.221, 6.846, 1.727], [5.66, 9.367, 4.646], [2.353, 4.559, 0.716], [5.127, 0.817, 0.63], [8.371, 6.176, 0.618], [0.258, 6.736, 10.342]], "Y": [[4.542, 5.658, 5.937], [2.742, 2.045, 3.477], [6.134, 7.484, 3.632], [9.821, 5.176, 8.952], [4.058, 8.358, 8.869]]}}, "run_times": ["melt and quench on the learned potential PET-MAD-S 1.6 (with VASP's single points, to correct its pressure), 6 runs (98 to 103 atoms): 4,266 to 5,385 s each on 4 vCPUs (Intel Xeon).", "r²SCAN+rVV10 relaxation in VASP, 6 runs (98 to 103 atoms): 304 to 621 s each on 16 vCPUs (AMD EPYC, Intel Xeon).", "r²SCAN response to a field in VASP, 4 runs (98 to 103 atoms): 903 to 1,719 s each on 16 vCPUs (AMD EPYC, Intel Xeon).", "r²SCAN+rVV10 force constants in VASP, 4 runs (98 to 103 atoms): 616 to 1,649 s each on 16 vCPUs (AMD EPYC, Intel Xeon).", "r²SCAN+rVV10 elastic constants in VASP, 6 runs (98 to 103 atoms): 710 to 1,176 s each on 16 vCPUs (AMD EPYC, Intel Xeon).", "HSE06 levels in VASP, 4 runs (98 to 103 atoms): 168 to 284 s each on 16 vCPUs (AMD EPYC, Intel Xeon).", "r²SCAN optical spectrum in VASP, 4 runs (98 to 103 atoms): 676 to 1,128 s each on 16 vCPUs (AMD EPYC, Intel Xeon)."]}